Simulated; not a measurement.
{"formula": "LaRu2Ge2B", "space_group": "P4/mmm", "property": "electric field gradients and quadrupole couplings", "method": {"name": "r²SCAN", "program": "dft", "known_error": "In our tests on 74 crystals, 83 quadrupole couplings of various elements lay typically 10% from the measured ones, and within 25% four times in five, though small ones can be far off."}, "notes": ["The gradients are for atoms at rest. Vzz is the tensor's principal value of largest size. A coupling is the size of eQVzz/h, for the isotope's tabulated quadrupole moment Q (Stone, IAEA, INDC(NDS)-0833, 2021)."], "caution": "Some of these results are doubtful; see the notes after them.", "structure": {"cell": {"a": 4.182, "c": 5.617}, "sites": [["La", "1a", 0, 0, 0], ["Ru", "2e", 0, 0.5, 0.5], ["Ge", "2h", 0.5, 0.5, 0.228], ["B", "1b", 0, 0, 0.5]], "relaxed_in": "r²SCAN", "starting_structure": "a calculated one from the Alexandria database"}, "values": {"sites": {"La": {"Vzz_1e21_V_per_m2": -4.93, "asymmetry": 0.0, "isotope": "139La", "quadrupole_coupling_size_MHz": 24.5, "highest_NQR_line_MHz": 5.26}, "Ru": {"Vzz_1e21_V_per_m2": 4.7, "asymmetry": 0.17, "isotope": "101Ru", "quadrupole_coupling_size_MHz": 52.3, "highest_NQR_line_MHz": 15.6}, "Ge": {"Vzz_1e21_V_per_m2": 6.69, "asymmetry": 0.0, "isotope": "73Ge", "quadrupole_coupling_size_MHz": 31.7, "highest_NQR_line_MHz": 5.28}, "B": {"Vzz_1e21_V_per_m2": 1.67, "asymmetry": 0.0, "Vzz_axis": "along c", "isotope": "11B", "quadrupole_coupling_size_MHz": 1.64, "highest_NQR_line_MHz": 0.818}}}, "ground_state": {"method": "r²SCAN", "program": "dft", "energy_above_hull_meV_per_atom": 69, "magnetic_order": "none"}, "notes_on_the_results": {"notes": ["By Löwdin's projections, B's p orbital along the axis of Vzz holds 0.64 electrons, and the two across it 0.86 each on average. These counts move charge from anions to cations, so they compare only between sites with like neighbours, and to about 0.03 electron. In our tests such counts followed large changes of a gradient, but not always those of about 10%.", "At La, Ru and Ge, a coarser mesh of k-points may change the gradient by up to a quarter, or by 0.04 × 10²¹ V/m² where it is small."]}, "run_times": {"this_property": ["r²SCAN single point with electric field gradients (6 atoms, 3,920 k-points): 10 s on 16 vCPUs (AMD EPYC).", "r²SCAN single point with electric field gradients (6 atoms, 1,936 k-points): 19 s on 4 vCPUs (AMD EPYC).", "r²SCAN single point (6 atoms, 864 k-points): 15 s on 4 vCPUs (AMD EPYC).", "Together these used 4.9 vCPU-minutes."]}}